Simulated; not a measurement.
{"series": "Loss of X from Al(OMe)X2 as a radical, in the gas", "what_changes": "the ligand X", "about": "These values are gathered from the members' own records, and the series may have further members that aren't given here. A pair of members is compared in the methods that have both. The methods disagree on it if two put it in opposite orders, each by more than any stated margin, and it's otherwise too close to tell if one is within that margin. Signs are counted likewise. A percentage is null where the mean size is within the margin. Agreement between methods doesn't show that they're right.", "quantities": [{"quantity": "the reaction's enthalpy at 298 K, in kJ/mol", "methods_and_checks": ["Single points, in Gaussian bases, on PBE0-D3(BJ) structures, with shared vibrational and spin–orbit terms. CCSD(T) is in a triple-zeta basis, with MP2's correction to quadruple zeta. A member may never have been made. The check that follows covers only the members that are marked as within it. On 36 measured main-group bond enthalpies (nearly all to H, halogens or alkyls, and none of them to Ga or In), ωB97M-V is off by a mean of 10 kJ/mol (3.1%), and passes the marks that were set beforehand."], "members": [{"member": "AlH2(OMe) (X = H)", "ωB97M-V": 359.8, "PBE0-D3(BJ)": 332.5, "r²SCAN-D4": 335.8, "ωB97M(2)": 355.5, "CCSD(T)": 355.5}, {"member": "AlMe2(OMe) (X = Me)", "ωB97M-V": 356.5, "PBE0-D3(BJ)": 332.0, "r²SCAN-D4": 319.2, "ωB97M(2)": 350.8, "CCSD(T)": 344.7}, {"member": "AlCl2(OMe) (X = Cl)", "ωB97M-V": 497.4, "PBE0-D3(BJ)": 475.6, "r²SCAN-D4": 480.4, "ωB97M(2)": 485.1, "CCSD(T)": 485.9}], "agreement": {"margin": 4.0, "all methods": {"on_each_member's_sign": {"agree": 3, "disagree": 0}, "on_each_pair's_order": {"agree": 2, "disagree": 0, "too_close_to_tell": 1}}, "PBE0-D3(BJ) against ωB97M-V": {"on_each_member's_sign": {"agree": 3, "disagree": 0}, "on_each_pair's_order": {"agree": 2, "disagree": 0, "too_close_to_tell": 1}, "mean_difference": -24.5, "mean_absolute_difference_as_percent_of_the_mean_size": 6.1, "mean_absolute_difference_in_changes_between_members_as_percent_of_their_mean_size": 3.9}, "r²SCAN-D4 against ωB97M-V": {"on_each_member's_sign": {"agree": 3, "disagree": 0}, "on_each_pair's_order": {"agree": 2, "disagree": 0, "too_close_to_tell": 1}, "mean_difference": -26.1, "mean_absolute_difference_as_percent_of_the_mean_size": 6.5, "mean_absolute_difference_in_changes_between_members_as_percent_of_their_mean_size": 14.4}, "ωB97M(2) against ωB97M-V": {"on_each_member's_sign": {"agree": 3, "disagree": 0}, "on_each_pair's_order": {"agree": 2, "disagree": 0, "too_close_to_tell": 1}, "mean_difference": -7.43, "mean_absolute_difference_as_percent_of_the_mean_size": 1.8, "mean_absolute_difference_in_changes_between_members_as_percent_of_their_mean_size": 5.7}, "CCSD(T) against ωB97M-V": {"on_each_member's_sign": {"agree": 3, "disagree": 0}, "on_each_pair's_order": {"agree": 2, "disagree": 0, "too_close_to_tell": 1}, "mean_difference": -9.2, "mean_absolute_difference_as_percent_of_the_mean_size": 2.3, "mean_absolute_difference_in_changes_between_members_as_percent_of_their_mean_size": 5.3}}}, {"quantity": "the length of the bond that breaks, in Å", "methods_and_checks": ["Relaxed in PBE0-D3(BJ), in the DFT code. On 33 measured gas-phase bond lengths, PBE0-D3(BJ) is off by a mean of 0.009 Å (0.5%), and passes the marks that were set beforehand."], "members": [{"member": "AlH2(OMe) (X = H)", "PBE0-D3(BJ)": 1.584}, {"member": "AlMe2(OMe) (X = Me)", "PBE0-D3(BJ)": 1.952}, {"member": "AlCl2(OMe) (X = Cl)", "PBE0-D3(BJ)": 2.079}]}]}